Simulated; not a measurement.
{"formula": "Ba2Cu2TeSeF2", "space_group": "P4mm", "property": "band gap", "method": {"name": "HSE06, without phonons or spin–orbit coupling, but for the values that name the coupling", "program": "dft", "known_error": "In our tests on 80 compounds of Cu or Ag, HSE06 missed the measured gap by 0.35 eV on average, and was usually too narrow."}, "notes": ["The change that spin–orbit coupling makes to the gap is from HSE06 made self-consistent with it."], "values": {"band_gap_eV": 2.23, "gap_type": "direct", "valence_top_at": "Γ", "conduction_bottom_at": "Γ", "least_direct_gap_eV": 2.23, "band_gap_with_spin_orbit_eV": 2.06, "least_direct_gap_with_spin_orbit_eV": 2.06}, "structure": {"cell": {"a": 4.319, "c": 9.325}, "sites": [["Ba", "1a", 0, 0, 0], ["Ba", "1b", 0.5, 0.5, 0.3269], ["Cu", "2c", 0.5, 0, 0.6851], ["Te", "1a", 0, 0, 0.5212], ["Se", "1b", 0.5, 0.5, 0.8331], ["F", "2c", 0.5, 0, 0.1657]], "relaxed_in": "r²SCAN", "starting_structure": "a calculated one from the Open Quantum Materials Database"}, "ground_state": {"method": "r²SCAN", "program": "dft", "energy_above_hull_meV_per_atom": 7, "band_gap_eV": 1.48, "band_gap_with_spin_orbit_eV": 1.37, "magnetic_order": "none"}, "run_times": {"this_property": ["HSE06 single point with band energies (8 atoms, 147 k-points, bands at 2 k-points): 39 s on 16 vCPUs (AMD EPYC).", "HSE06 single point (8 atoms, 32 k-points): 12 s on 16 vCPUs (AMD EPYC).", "HSE06+SOC single point (8 atoms, 32 k-points): 83 s on 16 vCPUs (AMD EPYC).", "Together these used 36 vCPU-minutes."]}}